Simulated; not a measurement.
{"formula": "Zr4MnBi", "space_group": "Pnma", "property": "electric field gradients and quadrupole couplings", "method": {"name": "r²SCAN", "program": "dft", "known_error": "In our tests on 74 crystals, none a known magnet or with a U, 83 quadrupole couplings lay typically 10% from the measured ones, but small ones can be far off, and in four salts with nearly degenerate d orbitals Fe's Mössbauer splittings were mostly 1.6 to 3 times too large."}, "notes": ["The gradients are for atoms at rest. Vzz is the tensor's principal value of largest size. A coupling is the size of eQVzz/h, for the isotope's tabulated quadrupole moment Q (Stone, IAEA, INDC(NDS)-0833, 2021, and for Bi arXiv:2503.19488). A site's number counts its element's sites in the structure's order. The gradients are calculated with harder PAW data than usual, which can change the gradients at elements other than Bi by about a tenth.", "Spin–orbit coupling is left out, which can move the gradients at and beside Bi. In our tests it moved some heavy elements' by next to nothing, and Bi's in Bi₂Se₃ by over half.", "The gradients are those of the magnetic state, whose order, uneven filling of the orbitals or slight distortion can give a site a gradient or an asymmetry that the structure's symmetry forbids. Where it makes a site's atoms differ, the largest is given. An NQR line leaves out the hyperfine field of that order, which would split it.", "The remaining notes are on the crystal's structure and ground state.", "r²SCAN can give a metal moments that are too large, or that the real one lacks, and can choose the wrong order."], "caution": "Some of these results are doubtful; see the notes after them.", "structure": {"cell": {"a": 7.774, "b": 3.753, "c": 18.15}, "sites": [["Zr", "4c", 0.0048, 0.25, 0.0672], ["Zr", "4c", 0.0351, 0.25, 0.7898], ["Zr", "4c", 0.1319, 0.25, 0.5518], ["Zr", "4c", 0.1529, 0.25, 0.3518], ["Mn", "4c", 0.2478, 0.25, 0.9478], ["Bi", "4c", 0.2729, 0.25, 0.1873]], "relaxed_in": "r²SCAN", "starting_structure": "a calculated one from the Alexandria database"}, "values": {"sites": {"Zr1": {"Vzz_1e21_V_per_m2": 3.86, "asymmetry": 0.33, "isotope": "91Zr", "quadrupole_coupling_size_MHz": 16.4, "highest_NQR_line_MHz": 4.83}, "Zr2": {"Vzz_1e21_V_per_m2": 4.85, "asymmetry": 0.84, "isotope": "91Zr", "quadrupole_coupling_size_MHz": 20.6, "highest_NQR_line_MHz": 5.61}, "Zr3": {"Vzz_1e21_V_per_m2": 5.41, "asymmetry": 0.87, "isotope": "91Zr", "quadrupole_coupling_size_MHz": 23.0, "highest_NQR_line_MHz": 6.23}, "Zr4": {"Vzz_1e21_V_per_m2": 2.79, "asymmetry": 0.83, "isotope": "91Zr", "quadrupole_coupling_size_MHz": 11.9, "highest_NQR_line_MHz": 3.23}, "Mn": {"Vzz_1e21_V_per_m2": -3.72, "asymmetry": 0.63, "isotope": "55Mn", "quadrupole_coupling_size_MHz": 29.7, "highest_NQR_line_MHz": 8.35}, "Bi": {"Vzz_1e21_V_per_m2": -9.69, "asymmetry": 0.41, "Vzz_axis": "at 19° to its shortest bond (to Zr)", "isotope": "209Bi", "quadrupole_coupling_size_MHz": 98.8, "highest_NQR_line_MHz": 16.2}}}, "ground_state": {"method": "r²SCAN", "program": "dft", "energy_above_hull_meV_per_atom": 43, "magnetic_order": "antiferromagnetic"}, "notes_on_the_results": {"notes": ["By Löwdin's projections, Bi's p orbital along the axis of Vzz holds 1.27 electrons, and the two across it 1.25 each on average. These counts move charge from anions to cations, so they compare only between sites with like neighbours, and to about 0.03 electron. In our tests an imbalance of under 0.2 electron followed the gradient poorly.", "At Zr1, Zr2, Zr3, Zr4 and Mn, a coarser mesh of k-points may change the gradient by up to a quarter, or by 0.04 × 10²¹ V/m² where it is small.", "Where the asymmetry is near 1, Vzz's sign and axis say little."]}, "run_times": {"this_property": ["r²SCAN single point with electric field gradients, 2 runs (24 atoms, spin-polarised, 800 eV cutoff): 5.3 min (180 k-points) and 17 min (378 k-points) on 16 vCPUs (AMD EPYC).", "r²SCAN single point (24 atoms, 180 k-points, spin-polarised): 7.6 min on 16 vCPUs (Intel Xeon).", "Together these used 7.8 vCPU-hours."]}}